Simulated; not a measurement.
{"formula": "C16H20N2O6", "space_group": "P-1", "property": "effective masses", "method": {"name": "r²SCAN+rVV10 without spin–orbit coupling or phonons, as the bare bands' conductivity masses, averaged over each edge's carriers at 300 K", "program": "The DFT code and BoltzTraP2 26.3.1"}, "notes": ["A carrier's mass is the harmonic mean over directions.", "The distance to the next band is the least at one k-point, among the states within 0.1 eV of the edge.", "Values are capped at 50 mₑ. A heavier mass is only rough, and the interpolation's noise can make it far too light.", "Coordinates of k are in the reciprocal axes of the conventional cell.", "The remaining notes are on the crystal's structure and ground state.", "In a crystal of molecules, the gap in r²SCAN+rVV10 was typically 35 to 45% narrower than by G₀W₀ in our tests."], "caution": "Some of these results are doubtful; see the notes after them.", "values": {"electron_mass_mₑ": 6.2, "electron_masses_by_direction_mₑ": {"at 12° from [1−10]": 2.5, "at 22° from [101]": 14, "at 20° from [110]": "over 50"}, "electron_density_of_states_mass_mₑ": 9.7, "effective_density_of_conduction_states_at_300_K_per_cm3": 7.6e+20, "conduction_bottom_at": "near k = (0.24, −0.34, 0.08)", "distance_to_the_next_conduction_band_eV": 0.07, "hole_mass_mₑ": 8.4, "hole_masses_by_direction_mₑ": {"at 10° from the normal to the bc plane": 3.6, "at 21° from b": 16, "at 11° from [01−1]": "over 50"}, "hole_density_of_states_mass_mₑ": 9.9, "effective_density_of_valence_states_at_300_K_per_cm3": 7.9e+20, "valence_top_at": "zone-boundary point k = (0, 0.5, 0.5)", "distance_to_the_next_valence_band_eV": 0.07}, "structure": {"cell": {"a": 7.05, "b": 6.965, "c": 9.106, "alpha": 72.63, "beta": 86.67, "gamma": 65.66}, "sites": [["C", "2i", 0.0186, 0.3545, 0.2642], ["C", "2i", 0.0394, 0.75, 0.427], ["C", "2i", 0.1517, 0.1453, 0.52], ["C", "2i", 0.174, 0.54, 0.6864], ["C", "2i", 0.2078, 0.5887, 0.5296], ["C", "2i", 0.2605, 0.9615, 0.0129], ["C", "2i", 0.2984, 0.7988, 0.9261], ["C", "2i", 0.4165, 0.4677, 0.4768], ["H", "2i", 0.0562, 0.3854, 0.1451], ["H", "2i", 0.0537, 0.7911, 0.3034], ["H", "2i", 0.1737, 0.8626, 0.8369], ["H", "2i", 0.2912, 0.0226, 0.5916], ["H", "2i", 0.2969, 0.4131, 0.772], ["H", "2i", 0.3084, 0.6415, 1.0041], ["H", "2i", 0.3546, 0.9816, 0.2045], ["H", "2i", 0.4054, 0.5029, 0.3516], ["H", "2i", 0.4468, 0.771, 0.8726], ["H", "2i", 0.4664, 0.2893, 0.5289], ["O", "2i", 0.1409, 0.1564, 0.9663], ["O", "2i", 0.3629, 0.1017, 0.3181], ["O", "2i", 0.3748, 0.8699, 0.1465], ["N", "2i", 0.1786, 0.1987, 0.367]], "relaxed_in": "r²SCAN+rVV10", "starting_structure": "a measured one from the Crystallography Open Database"}, "ground_state": {"method": "r²SCAN+rVV10", "program": "dft", "energy_above_hull_meV_per_atom": 234, "magnetic_order": "none"}, "notes_on_the_results": {"notes": ["Electrons, whose edge lies at a point near k = (0.24, −0.34, 0.08): 2.50 mₑ at 12° from [1−10], 14.4 at 22° from [101] and 74 at 20° from [110], with a harmonic mean of 6.21. Their density-of-states mass, with all bands and valleys, is 9.67 mₑ. At the edge's own wavevector, the next band lies 0.19 eV higher. Among the states within 0.1 eV of the edge, that vertical distance falls to about 0.07 eV.", "Holes, whose edge lies at the zone-boundary point k = (0, 0.5, 0.5): 3.57 mₑ at 10° from the normal to the bc plane, 15.6 at 21° from b and 68 at 11° from [01−1], with a harmonic mean of 8.36. Their density-of-states mass, with all bands and valleys, is 9.93 mₑ. At the edge's own wavevector, the next band lies 0.34 eV lower. Among the states within 0.1 eV of the edge, that vertical distance falls to about 0.07 eV.", "HSE06 puts the conduction bottom at zone-boundary point k = (0, 0.5, 0), so the electrons' masses may differ from these."], "on_the_method": {"known_error": "We have no test on crystals of molecules or on bands as narrow as its electrons' and holes', whose masses depend strongly on the functional, and whose real carriers often hop as small polarons."}}, "run_times": {"this_property": ["r²SCAN+rVV10 single point with band energies, 6 runs (44 atoms, 24 k-points): from 7 s (bands at 1 k-point) to 25 s (bands at 306 k-points) on 16 vCPUs, summing to 98 s.", "BoltzTraP2, band interpolation and Boltzmann transport (44 atoms, 5 bands, 347 irreducible k-points): 5 s on 4 vCPUs (AMD EPYC).", "Together these used 26 vCPU-minutes."]}}